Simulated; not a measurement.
{"formula": "VMnGa2", "space_group": "P4/mmm", "property": "plasma frequency and Fermi velocity", "method": {"name": "r²SCAN", "program": "The DFT code and BoltzTraP2 26.3.1", "known_error": "In our tests on 28 metals, its plasma frequencies missed the measured ones by 13% in the median and were mostly too high, most of all in the magnets Fe and FeSn, at 1.7 and 2.6 times the measured."}, "notes": ["BoltzTraP2 interpolated the bands from 455 irreducible k-points. The sums over the Fermi surface are at 300 K, without spin–orbit coupling. The plasma frequency is Drude's, unscreened. All electrons are taken to have one mean free path λ, which isn't calculated. Correlations that make electrons heavier are left out.", "These are the figures of the magnetic order that is given, and can change much with that order.", "The remaining notes are on the crystal's structure and ground state.", "r²SCAN can give a metal moments that are too large, or that the real one lacks, and can choose the wrong order."], "values": {"plasma_frequency_eV": 3.35, "rms_fermi_velocity_1e5_m_per_s": 4.1, "resistivity_times_mean_free_path_1e-16_ohm_m2": 18.8, "lowest_plasma_frequency_eV": 2.41, "highest_plasma_frequency_eV": 3.73, "resistivity_times_mean_free_path_along_best_axis_1e-16_ohm_m2": 14.9, "resistivity_times_mean_free_path_along_worst_axis_1e-16_ohm_m2": 39.3}, "structure": {"cell": {"a": 2.678, "c": 7.718}, "sites": [["V", "1a", 0, 0, 0], ["Mn", "1b", 0, 0, 0.5], ["Ga", "2h", 0.5, 0.5, 0.2511]], "relaxed_in": "r²SCAN", "starting_structure": "a calculated one from the Alexandria database"}, "ground_state": {"method": "r²SCAN", "program": "dft", "energy_above_hull_meV_per_atom": 54, "magnetic_order": "antiferromagnetic"}, "notes_on_the_results": {"notes": ["The plasma frequency is 3.73 eV in the ab plane and 2.41 along c, with a root mean square of 3.35. On their own k-mesh, these sums have 0.35 states per eV and atom at the Fermi level.", "The resistivity times λ is 14.9 × 10⁻¹⁶ Ω m² in the ab plane and 39.3 along c, with a harmonic mean of 18.8."]}, "run_times": {"this_property": ["r²SCAN single point with band energies, 5 runs (8 atoms, 1,944 k-points, spin-polarised): from 19 s to 38 s (both of those: bands at 320 k-points) on 16 vCPUs, summing to 2.3 min.", "BoltzTraP2, band interpolation and Boltzmann transport, 3 runs (8 atoms): from 6 s (12 bands, 84 irreducible k-points) to 11 s (12 bands, 455 irreducible k-points) on 4 vCPUs (AMD EPYC), summing to 24 s.", "Together these used 38 vCPU-minutes."]}}